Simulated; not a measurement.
{"formula": "Sc2Fe5SiB2", "space_group": "Pbam", "property": "electric field gradients and quadrupole couplings", "method": {"name": "r²SCAN", "program": "dft", "known_error": "In our tests on 74 crystals, none a known magnet or with a U, 83 quadrupole couplings lay typically 10% from the measured ones, but small ones can be far off, and in four salts with nearly degenerate d orbitals Fe's Mössbauer splittings were mostly 1.6 to 3 times too large."}, "notes": ["The gradients are for atoms at rest. Vzz is the tensor's principal value of largest size. A coupling is the size of eQVzz/h, for the isotope's tabulated quadrupole moment Q (Stone, IAEA, INDC(NDS)-0833, 2021). A site's number counts its element's sites in the structure's order.", "The gradients are those of the magnetic state, whose order, uneven filling of the orbitals or slight distortion can give a site a gradient or an asymmetry that the structure's symmetry forbids. Where it makes a site's atoms differ, the largest is given. An NQR line leaves out the hyperfine field of that order, which would split it.", "The remaining notes are on the crystal's structure and ground state.", "r²SCAN puts the magnetic metals Cr, Fe and Co too low in energy beside many of their compounds, so one that has been made can seem unstable, most of all where that element is among its competing phases.", "r²SCAN can give a metal moments that are too large, or that the real one lacks, and can choose the wrong order."], "caution": "Some of these results are doubtful; see the notes after them.", "structure": {"cell": {"a": 8.479, "b": 8.927, "c": 3.007}, "sites": [["Sc", "4g", 0.1925, 0.1518, 0], ["Fe", "2b", 0, 0, 0.5], ["Fe", "4h", 0.0443, 0.7112, 0.5], ["Fe", "4h", 0.2132, 0.4117, 0.5], ["Si", "2c", 0, 0.5, 0], ["B", "4g", 0.1121, 0.8714, 0]], "relaxed_in": "r²SCAN", "starting_structure": "a calculated one from the Alexandria database"}, "values": {"sites": {"Sc": {"Vzz_1e21_V_per_m2": -2.29, "asymmetry": 0.37, "isotope": "45Sc", "quadrupole_coupling_size_MHz": 12.2, "highest_NQR_line_MHz": 2.58}, "Fe1": {"Vzz_1e21_V_per_m2": -1.71, "asymmetry": 0.24}, "Fe2": {"Vzz_1e21_V_per_m2": -1.95, "asymmetry": 0.09}, "Fe3": {"Vzz_1e21_V_per_m2": -2.95, "asymmetry": 0.06}, "Si": {"Vzz_1e21_V_per_m2": 2.2, "asymmetry": 0.28}, "B": {"Vzz_1e21_V_per_m2": -0.13, "asymmetry": 0.94, "Vzz_axis": "along c", "isotope": "11B", "quadrupole_coupling_size_MHz": 0.126, "highest_NQR_line_MHz": 0.072}}}, "ground_state": {"method": "r²SCAN", "program": "dft", "energy_above_hull_meV_per_atom": 181, "magnetic_order": "antiferromagnetic", "kind_of_order_is_decided_in_this_method": false}, "notes_on_the_results": {"notes": ["By Löwdin's projections, B's p orbital along the axis of Vzz holds 0.95 electrons, and the two across it 0.97 each on average. These counts move charge from anions to cations, so they compare only between sites with like neighbours, and to about 0.03 electron. In our tests an imbalance of under 0.2 electron followed the gradient poorly.", "At Sc, Fe1, Fe2, Fe3 and Si, a coarser mesh of k-points may change the gradient by up to a quarter, or by 0.04 × 10²¹ V/m² where it is small.", "Where the asymmetry is near 1, Vzz's sign and axis say little.", "The remaining notes are on the crystal's structure and ground state.", "The crystal's relaxation began in space group P4/mbm with 20 atoms in the primitive cell, and didn't keep that symmetry.", "The magnetic order is undecided, since the lowest states are too close to rank with confidence.", "Against the structure on which the magnetic orders were first compared, the lowest one's relaxation strains the crystal by up to 2.6% and shifts atoms by up to 0.25 Å."]}, "run_times": {"this_property": ["r²SCAN single point with electric field gradients, 2 runs (20 atoms, spin-polarised): 3.0 min (400 k-points) and 5.4 min (816 k-points) on 16 vCPUs (Intel Xeon).", "r²SCAN single point (20 atoms, 400 k-points, spin-polarised): 4.2 min on 16 vCPUs (Intel Xeon).", "Together these used 3.4 vCPU-hours."]}}